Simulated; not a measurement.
{"formula": "La2Ti3O9", "space_group": "I23", "property": "spin–orbit splittings at the band edges", "method": {"name": "r²SCAN with spin–orbit coupling", "program": "dft", "known_error": "In our tests on 11 semiconductors with no atom heavier than tellurium, r²SCAN's split-off energies were typically 5% under the measured ones (in Carrier and Wei, arXiv:cond-mat/0403409), while its gaps are usually too narrow, and its spin splittings have had only one test against measurement (Sakano et al., arXiv:1205.3005)."}, "notes": ["The bands, and so the gap, were made self-consistent with spin–orbit coupling, with no atom moved.", "The remaining notes are on the crystal's structure and ground state.", "The gap in r²SCAN is typically 20 to 30% too narrow, by our tests."], "caution": "The crystal's structure or ground state is in some doubt; see the notes after the results.", "structure": {"cell": {"a": 9.071}, "sites": [["La", "8c", 0.1962, 0.1962, 0.1962], ["Ti", "12e", 0.3437, 0.5, 0], ["O", "12d", 0.3579, 0, 0], ["O", "24f", 0.0288, 0.3234, 0.7129]], "relaxed_in": "r²SCAN", "starting_structure": "a calculated one from the Materials Project"}, "values": {"r²SCAN_gap_without_the_coupling_eV": 2.39, "r²SCAN_gap_with_the_coupling_eV": 2.37, "valence_top_at": "Γ", "conduction_bottom_at": "Γ", "valence_split_off_energy_eV": 0.063, "valence_spin_splitting_meV": 0, "conduction_spin_splitting_meV": 0, "conduction_spin_splitting_coefficient_α_eV_Å": "under 0.05"}, "ground_state": {"method": "r²SCAN", "program": "dft", "energy_above_hull_meV_per_atom": 103, "magnetic_order": "none"}, "notes_on_the_results": {"notes": ["Without the coupling, the valence edge at Γ is a threefold level. With it, the edge there is fourfold, counting spins, and a twofold level lies 63 meV lower, which is the split-off energy.", "Without the coupling, the conduction edge isn't a threefold level that lies clear of the other bands, so it gets no split-off energy.", "Spins at the valence edge: the band's two branches lie within 1 meV of each other. At Γ the level is fourfold, or nearly, so no one linear coefficient describes it.", "Spins at the conduction edge: the band's two branches lie within 1 meV of each other. Near Γ they have no splitting that is linear in k, or one with a coefficient under 0.05 eV Å. The fit gives about 0.007, which is too small to be resolved here.", "The remaining notes are on the crystal's structure and ground state.", "Another structure of this formula, one from the Materials Project in space group C2, lies 72 meV per atom below the crystal."]}, "run_times": {"this_property": ["r²SCAN+SOC single point with band energies (28 atoms, 3×3×3 k-mesh, with a search for the band edges over many further k-points): 65 s on 16 vCPUs (AMD EPYC)."]}}